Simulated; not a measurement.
{"formula": "Ag3AuSe2", "space_group": "I4_132", "property": "point defect", "of": {"defect": "Se vacancy"}, "method": {"name": "DD-RSH-CAM supercell at one k-point, with the atoms held where r²SCAN left them after a search in PBEsol, and corrected for its size", "program": "VASP 6.6.1, with our DFT code for the band gap and the permittivities, and pydefect 0.10.1 for the correction", "known_error": "Seven anion vacancies' levels were 0.2 eV from measured ones on average."}, "notes": ["Only the nearest neighbours are listed, so longer bonds may be left out.", "The remaining notes are on the crystal's structure and ground state.", "r²SCAN puts Cu's and Ag's filled d levels too high, so such a compound's gap is typically 0.6 to 1.1 eV too narrow, and can close."], "caution": "Some of these results are doubtful; see the notes after them.", "structure": {"cell": {"a": 10.036}, "sites": [["Ag", "24f", 0.3708, 0, 0.25], ["Au", "8a", 0.125, 0.125, 0.125], ["Se", "16e", 0.2675, 0.2675, 0.2675]], "relaxed_in": "r²SCAN", "starting_structure": "a measured one from the Crystallography Open Database"}, "values": {"host_band_gap_eV": 0.94, "stable_charges": [0], "further_charges_may_be_stable": true, "transition_levels": []}, "ground_state": {"method": "r²SCAN", "program": "our DFT code", "energy_above_hull_meV_per_atom": 0, "magnetic_order": "none"}, "notes_on_the_results": {"notes": ["Those differ slightly, which adds to the error of any difference between the runs, and can by itself fail a check.", "Charges from +2 to 0 were calculated, in a supercell of 48 atoms whose images lie 10.0 Å apart. There, at one mean-value k-point, away from Γ, VASP relaxed five defect structures with PBEsol, and then, with r²SCAN, the best at each charge that the defect held. A relaxation stops, often at its first step in the second functional, once it is predicted to gain under 4 meV more in the first or 8 meV in the second, and that gain is counted. One that runs out of steps may have up to 50 meV left. The size correction (after Kumagai and Oba) uses a static permittivity of 21, from our DFT code's perturbation theory with r²SCAN. That functional gives this crystal a direct gap of only 0.43 eV, so the permittivity is a rough one, from a coarse k-mesh that avoids the points of high symmetry.", "VASP then ran DD-RSH-CAM on one of the defect's structures and on the perfect cell, with the atoms held. Those are the states that were stable in r²SCAN or might become so, and the hybrid hasn't tested any other charge. The valence-band top is the perfect cell's highest level, moved by r²SCAN's step from its k-point to the true top, and the gap of 0.9 eV is DD-RSH-CAM's by our DFT code. These values leave out spin–orbit coupling, which widens the ground state's gap by 0.02 eV. DD-RSH-CAM's share of exact exchange falls from 100% at short range to 8% at long range, which is the inverse of the crystal's electronic permittivity, and is half way between at 0.4 Å. Where a band edge is made of d levels whose shell isn't full, DD-RSH-CAM's gap can be far too wide: by 1 to 3 eV in the monoxides from MnO to NiO (Liu et al., 2020, J. Phys.: Condens. Matter 32, 015502). In our tests it is 0.7 eV too wide in TiO₂, whose shell is empty, and in LiCoO₂, whose cobalt has no moment, it is 6.5 eV where HSE06 gives 4.2.", "The defect is neutral at every Fermi level, with no level found in the gap. No positive state was found to be stable in the gap. No negative state was found to be stable in the gap.", "Counting from the valence-band top, the study from r²SCAN's energies, in HSE06's gap of 0.9 eV, has no level in the gap.", "At a charge of 0, one Ag atom nearby moves 1.1 Å towards the site, and then has 2 Au at 2.73 to 3.05 Å, 1 Se at 2.74 Å and 4 Ag at 2.80 to 2.96 Å, while 2 other Ag atoms move 1.1 Å towards the site.", "No run was made at a negative charge, since the search stops where PBEsol shows no level of the defect's own for more electrons, so such a state isn't ruled out.", "The remaining notes are on the crystal's structure and ground state.", "The ground state's band edges weren't searched for again with spin–orbit coupling, so its gap with that may be too wide."]}, "run_times": {"this_property": ["Our DFT code, r²SCAN DFPT permittivity and Born charges with their ground state (24 atoms, 5×5×5 k-mesh, further k-points of its own for the field's response): 2.5 min on 16 vCPUs (AMD EPYC).", "Our DFT code, RPA@r²SCAN dielectric matrix at one q-point with its ground state (24 atoms, 1 k-point, 2,109 empty bands, 100 eV screening cutoff): 63 s on 16 vCPUs (AMD EPYC).", "Our DFT code, DD-RSH-CAM single point, 2 runs (24 atoms, 3×3×3 k-mesh): 92 s to 2.5 min each on 16 vCPUs (AMD EPYC).", "Our DFT code, HSE06 single point, 2 runs (24 atoms, 3×3×3 k-mesh): 1.7 min each on 16 vCPUs (AMD EPYC).", "Our DFT code, r²SCAN single point with band energies (24 atoms, 32 k-points, bands at 4 k-points): 22 s on 4 vCPUs (AMD EPYC).", "Our DFT code, r²SCAN DFPT permittivity and Born charges with their ground state (24 atoms, 3×3×3 k-mesh): 12 min on 16 vCPUs (AMD EPYC).", "Our DFT code, r²SCAN DFPT Γ-point phonons with their ground state (24 atoms, 3×3×3 k-mesh): 35 min on 16 vCPUs (AMD EPYC).", "pydefect, finite-size charge corrections, 3 runs: 2 to 3 s each on 4 vCPUs (AMD EPYC), summing to 8 s.", "Its runs, timed or not, include those on the perfect crystal, and the semilocal search for the defect's structures."]}}